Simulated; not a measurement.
{"formula": "Co2HAsO6", "space_group": "P1", "property": "relaxed structure and formation energy", "method": {"name": "r²SCAN+U (U = 2.3 eV on Co)", "program": "dft", "known_error": "On oxides and halides with a U in our tests, it missed measured formation enthalpies by 0.03 eV per atom and volumes by 1% on average. Its competing phases and elements may have used any of our builds. Put on one zero, their energies agreed within 0.13 meV per atom in nine of ten, but about one magnetic run in fifty ended in another state."}, "notes": ["A learned potential took the relaxation's first steps, and DFT finished it. No distortion of lower symmetry was looked for, except any that an order of spins or orbitals brings, so the crystal may be unstable against one.", "The hull is built from a list of measured and predicted phases of these elements, in the same method. Most of those were relaxed by a learned potential and then loosely by DFT, which in a few left the potential's cell as it was.", "The energies of the metals with a U, and of O₂, F₂ and Cl₂, each have a shift that is fitted to measured formation enthalpies.", "A label such as Co1 counts that element's sites, in the structure's order.", "Our list of phases has no other structure of this formula, so none was compared.", "Its gap is called direct or indirect in the zone of the magnetic cell, which is twice as large as the crystal's primitive cell and folds its bands.", "In our tests on oxides, the gap in r²SCAN with a U missed measured ones by 0.5 eV on average, and was about as often too wide as too narrow.", "r²SCAN+U can choose the wrong magnetic order, or give one to a crystal that really has none."], "caution": "Some of these results are doubtful; see the notes after them.", "values": {"formation_energy_eV_per_atom": -1.204, "energy_above_hull_meV_per_atom": 76, "band_gap_eV": 1.26, "gap_is_direct": false, "least_direct_gap_eV": 1.28, "density_g_per_cm3": 5.18, "volume_Å3_per_atom": 9.28, "magnetic_order": "antiferromagnetic", "kind_of_order_is_decided_in_this_method": false, "net_moment_μB_per_formula_unit": 0.0, "dimensions_of_bonding": 3, "is_polar": true, "nearest_neighbours_Å": {"H–O": 0.98, "As–O": 1.78, "Co–O": 1.88}, "neighbours": {"Co1": "6 O at 1.88 to 1.94 Å [CoO₆ octahedron, angles 81 to 96°]", "Co2": "6 O (5 at 1.93 to 2.10 and 1 at 2.43 Å) [CoO₆ octahedron, uneven bonds, angles 69 to 107°]", "H": "1 O at 0.98 Å, facing 1 O at 2.15 Å (O–H···O 145°)", "As": "6 O at 1.78 to 1.96 Å [AsO₆ octahedron, uneven bonds, angles 83 to 100°]", "O1, O2, O3, O4 and O5": "1 As at 1.78 to 1.86 Å and 2 Co at 1.88 to 2.10 Å", "O6": "1 H at 0.98 Å, 2 Co at 1.91 and 2.43 Å and 1 As at 1.96 Å"}, "shortest_distances_of_other_pairs_Å": {"Co–Co": 3.41}, "lowest_mixture_of_other_formulas": [{"formula": "CoAs2O6", "space_group": "P-31m", "share_of_atoms": 0.45, "formation_energy_eV_per_atom": -1.44, "structure_is_from": "the Materials Project"}, {"formula": "CoO(OH)", "space_group": "P2_1/m", "share_of_atoms": 0.4, "formation_energy_eV_per_atom": -1.199, "structure_is_from": "our own calculations"}, {"formula": "Co3O4", "space_group": "Fd-3m", "share_of_atoms": 0.117, "formation_energy_eV_per_atom": -1.309, "structure_is_from": "the Materials Project"}, {"formula": "O2", "share_of_atoms": 0.033}], "energy_above_that_mixture_meV_per_atom": 76}, "structure": {"cell": {"a": 4.771, "b": 4.798, "c": 5.225, "alpha": 114.07, "beta": 90.65, "gamma": 118.43}, "sites": [["Co", "1a", 0, 0, 0], ["Co", "1a", 0.4461, 0.9164, 0.4474], ["H", "1a", 0.092, 0.4979, 0.7767], ["As", "1a", 0.6624, 0.3501, 0.0425], ["O", "1a", 0.0435, 0.4487, 0.2324], ["O", "1a", 0.2884, 0.1797, 0.7868], ["O", "1a", 0.4009, 0.1537, 0.2406], ["O", "1a", 0.6259, 0.9225, 0.7867], ["O", "1a", 0.7439, 0.7949, 0.2312], ["O", "1a", 0.8967, 0.5178, 0.7803]], "relaxed_in": "r²SCAN+U (U = 2.3 eV on Co)", "before_relaxation": {"source": "a calculated one from the Alexandria database", "space_group": "P1", "cell": {"a": 4.82, "b": 4.853, "c": 5.275, "alpha": 113.79, "beta": 90.68, "gamma": 118.28}, "sites": [["Co", "1a", 0, 0, 0], ["Co", "1a", 0.4424, 0.9099, 0.4433], ["H", "1a", 0.0919, 0.501, 0.7799], ["As", "1a", 0.6612, 0.349, 0.0404], ["O", "1a", 0.0445, 0.4458, 0.2333], ["O", "1a", 0.2847, 0.1783, 0.7855], ["O", "1a", 0.3973, 0.1508, 0.2406], ["O", "1a", 0.6285, 0.9242, 0.7858], ["O", "1a", 0.743, 0.7963, 0.2311], ["O", "1a", 0.8972, 0.5226, 0.782]]}}, "notes_on_the_results": {"notes": ["Through its 6 O, Co1 shares edges with 3 As, and corners with 6 Co (Co–O–Co 125 to 145°). Through its 6 O, Co2 shares a face with 1 As, and corners with 6 Co (Co–O–Co 125 to 145°) and 3 As. Through its 6 O, As shares a face with 1 Co, edges with 3 Co, and corners with 3 Co.", "The formation energy is relative to Co's fitted energy, H₂ molecules, black As (not its usual form) and O₂'s fitted energy.", "Occupations of the d shells' natural orbitals, out of 1 for each spin, with U = 2.3 eV on Co: Co1, 0.99 × 2, 0.98, 0.34, 0.32 in both spins; Co2, majority 1.00 × 3, 0.99 × 2 and minority 0.99, 0.39, 0.26, 0.17, 0.10.", "The electrons with a U may settle in several states, and this is the lowest that a search found in this cell."]}, "run_times": {"relaxation_and_ground_state": ["The learned potential PET-OMat, first guess at the structure, which DFT may not use (10 atoms): 10 s on 4 vCPUs (AMD EPYC).", "r²SCAN+U single point, 15 runs: from 14 s (10 atoms, 100 k-points, light settings) to 46 s (10 atoms, 80 k-points, spin-polarised) on 4 vCPUs (Intel Xeon), summing to 7.5 min.", "r²SCAN+U single point, 18 runs: from 16 s (20 atoms, 50 k-points, spin-polarised, light settings) to 70 s (20 atoms, 216 k-points, spin-polarised) on 16 vCPUs (Intel Xeon), summing to 8.9 min.", "r²SCAN+U search for the lowest filling of the orbitals, 3 runs (spin-polarised, light settings): from 54 s (20 atoms, 18 k-points) to 2.2 min (10 atoms, 3×3×3 k-mesh) on 4 vCPUs (Intel Xeon), summing to 4.8 min.", "r²SCAN+U relaxation, 4 runs: from 7 s (10 atoms, 5×5×5 k-mesh, 2 steps) to 70 s (20 atoms, 216 k-points, spin-polarised, 5 steps) on 16 vCPUs (Intel Xeon), summing to 2.3 min.", "r²SCAN+U single point with band energies, 3 runs (20 atoms, 216 k-points, spin-polarised): from 55 s (bands at 15 k-points) to 74 s (bands at 180 k-points) on 16 vCPUs (Intel Xeon), summing to 3.2 min.", "Together these used 4.6 vCPU-hours."]}}